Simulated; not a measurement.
{"formula": "CsHg2TiI8", "space_group": "P-1", "property": "Bader charges", "method": {"name": "r²SCAN+U+rVV10 (U = 1.4 eV on Ti), with Bader's analysis of the density", "program": "our DFT code", "known_error": "In our tests on over 100 crystals, our DFT code's and VASP's mean charges of an element differed by 0.01 e in the median, and by about 0.3 e at most, in perchlorates, where our DFT code's match a calculation with all the electrons."}, "notes": ["Sites are numbered by element in the order of the structure's list, and are given only where an element's atoms differ by 0.05 e or more.", "A Bader charge is not an oxidation state: in a salt it's usually smaller, and in an alloy it also counts how the atoms share the space.", "Our own script averages the atoms' charges, and gives any maximum of the density on a bond between two like atoms of a non-metal or metalloid to those atoms.", "The values leave out spin–orbit coupling.", "The remaining notes are on the crystal's structure and ground state.", "In our tests on five chlorides and bromides, the gap in r²SCAN with a U was up to 1.5 eV too narrow.", "With spin–orbit coupling a gap in r²SCAN+U+rVV10 is usually too narrow, so it needn't be nearer the real one than the gap without.", "r²SCAN+U+rVV10 can choose the wrong magnetic order, or give one to a crystal that really has none.", "A U can give moments to a compound with one d electron that really has none, as it does the metal SrVO₃, and VO₂, whose ions really pair."], "caution": "The crystal's structure or ground state is in some doubt; see the notes after the results.", "values": {"mean_charges_e": {"Cs": 0.84, "Hg": 0.46, "Ti": 1.64, "I": -0.43}, "charges_of_unlike_sites_e": {"I1": -0.46, "I2": -0.58, "I3": -0.33, "I4": -0.33}, "mean_basin_volumes_Å3": {"Cs": 41.6, "Hg": 26.8, "Ti": 11.7, "I": 48.1}}, "structure": {"cell": {"a": 7.23, "b": 7.821, "c": 9.603, "alpha": 108.34, "beta": 98.81, "gamma": 88.06}, "sites": [["Cs", "1a", 0, 0, 0], ["Hg", "2i", 0.4562, 0.5154, 0.2133], ["Ti", "1g", 0, 0.5, 0.5], ["I", "2i", 0.0597, 0.5247, 0.2151], ["I", "2i", 0.1789, 0.8245, 0.6331], ["I", "2i", 0.3355, 0.2958, 0.523], ["I", "2i", 0.4993, 0.7733, 0.0371]], "relaxed_in": "r²SCAN+U+rVV10 (U = 1.4 eV on Ti)", "starting_structure": "a calculated one from the Alexandria database"}, "ground_state": {"method": "r²SCAN+U+rVV10", "program": "our DFT code", "energy_above_hull_meV_per_atom": 43, "magnetic_order": "antiferromagnetic"}, "notes_on_the_results": {"notes": ["The basins leave out 3% of the cell, where the density is under 0.001 electrons per bohr³.", "The remaining notes are on the crystal's structure and ground state.", "The spins lie 7.2 Å or more apart and hardly couple, so they would be paramagnetic at all but the lowest temperatures.", "The ground state's band edges weren't searched for again with spin–orbit coupling, so its gap with that may be too wide."]}, "run_times": {"this_property": ["Our DFT code, r²SCAN+U+rVV10 single point with Bader charges (24 atoms, 48 k-points, spin-polarised): 3.9 min on 16 vCPUs (Intel Xeon)."]}}